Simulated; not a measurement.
{"step": "Ir(cyclo[CCH2CH2CHCHCH2CH2CH])(MeCp)* → Ir(MeCp)* + cyclo[CCH2CH2CHCHCH2CH2CH]*", "abbreviations": {"MeCp": "methylcyclopentadienyl, C6H7"}, "face": "Ir(211)", "about": "Part of a network of reactions for the thermal atomic layer deposition of Ir on itself. The slab was cut from the crystal at rev-vdW-DF2's lattice (a = 3.859 Å), and is 8.5 Å thick, with its lowest 50% of atoms held. It has (111) terraces three atoms wide, between (100) steps. In rev-vdW-DF2's tests of this slab with Cl, CO and an adatom, a finer k-mesh than the energies' moved an energy of adsorption by up to 0.008 eV (0.4%), a wider cell (where the site was the same) by 0.009 eV (0.5%), and more held layers by 0.02 eV (1.2%), where the percentages are of those energies' mean size.", "method": "Plane-wave PAW DFT in our DFT code. rev-vdW-DF2 made the structures and vibrations, from starts that learned potentials proposed, and r²SCAN+rVV10, optB88-vdW and RPBE are single points on those structures. optB88-vdW is close kin to rev-vdW-DF2, so their agreement shows little, and RPBE has no dispersion, so it binds large fragments too weakly. A star marks what is adsorbed. Each fragment is alone in its cell on a clean face, where a film that grows is crowded and rough. Energies are electronic, with no zero-point energy unless they say so. The slab is Ir120, with its lowest 60 atoms held, in a cell of 1.82 nm² by 25 Å, with a dipole correction. Its k-mesh is 2×2 shifted for structures and 2×2 shifted for energies, which are extrapolated from a Gaussian smearing of 0.2 eV. Each energy had a search for lower electronic states. rev-vdW-DF2's also tested for a magnet, and the other methods have spin only where it found one. Wavenumbers are with the slab held still, so by the reduced mass the stretch of a bond to one of its atoms is too low, by up to about half where that atom is much the lighter. Reactants and products are each at their lowest found, and apart, from runs that aren't among those timed here. Atoms count as bonded within 1.22 times the sum of their covalent radii plus 0.1 Å, and hollows of different stacking aren't told apart.", "search": "The learned potential PET-MAD began 64 scans, and refined the lowest, which it also tried at 24 other places. Another learned potential climbed from 32 copies of the lowest tops. DFT tried 1 of the lowest paths, and a lower one may exist. Moves between sites and conformers are taken to be faster than the step. One calculator jumped between all these structures, which is the likely cause of any warning on its trajectory's energy.", "known_errors": ["Against 15 barriers of small molecules on Ru, Rh, Ir and NiAl, derived from measurements (three are those of functionals that match molecular beams, one of them RPBE), the mean absolute error was 0.41 eV (46% of the mean size) in rev-vdW-DF2, 0.50 (55%) in r²SCAN+rVV10, 0.35 (39%) in optB88-vdW and 0.16 (18%) in RPBE. On average rev-vdW-DF2 put the 7 from the gas 0.56 eV (77%) too low, the 5 splittings on the surface 0.29 eV (31%) too low and the 3 recombinations 0.28 eV (22%) too high. In rev-vdW-DF2, 29 differences between them of over 0.2 eV (0.87 on average) were 58% off, and 86% had the right sign. So rev-vdW-DF2 missed our pass mark (0.2 eV and 25%, with differences under 50% off and 85% right in sign). RPBE met it. Trends between faces are barely tested. No measured case had a halogen, a precursor or a large ligand, or was on Mo or a silicide.", "In all 26 whole reactions that were checked against tabulated enthalpies (of metal halides, carbonyls and RuO₄), all four methods put the way from the gaseous precursor to the film too far uphill, by a mean 1.6 to 1.9 eV a molecule (47% to 57% of the mean size). Their spread doesn't show this error, and how it's shared among the steps is unknown.", "A random 162 steps were searched again on PET-MAD alone, about three times as hard and from another seed. In rev-vdW-DF2 its top was over 0.1 eV lower (about 14% of a typical barrier) in 24, and that much higher in 11. Only 10 of the lower ones were converged saddles that lead to the products, and those were at most 0.5 eV lower.", "As a test of the program alone, VASP made r²SCAN+rVV10 single points on the same structures for 1099 steps of smaller fragments without spin. Its barriers differed from our DFT code's by a mean 0.004 eV (0.6% of their mean size), and by at most 0.03."], "outcome": "The top is a saddle that was converged on DFT's forces, with a negative curvature along its mode. DFT relaxations from its two sides gave the structures before and after it. Those could stop at 0.05 eV/Å, so either may be a shelf and no true minimum.", "top_above_the_reactants_eV": {"rev-vdW-DF2": 0.05, "r²SCAN+rVV10": 0.05, "optB88-vdW": 0.05, "RPBE": 0.04, "range": "0.01 eV, of values near zero (0.00 eV without RPBE)"}, "reaction_energy_eV": {"rev-vdW-DF2": -0.39, "r²SCAN+rVV10": -0.48, "optB88-vdW": -0.41, "RPBE": -0.9, "range": "0.51 eV, 94% of their mean size (0.09 eV without RPBE)", "signs": "agree"}, "rates": {"about": "By transition-state theory, at kT/h over the highest in free energy of the top and the two sides, with no tunnelling, diffusion or count of equivalent paths. Where two fragments meet, a constant is per site, and is to be multiplied by both coverages. The adsorbate's atoms vibrate harmonically on a rigid slab, with imaginary modes and those under 50 cm⁻¹ raised to that, which understates the entropy of what is loosely bound.", "°C": [200, 300, 400], "forward": {"rev-vdW-DF2_zero_point_change_to_the_top_eV": -0.02, "rev-vdW-DF2_prefactor_over_the_top_at_300_°C_per_s": "4.5e+12", "log10_rate_constant_per_s": {"rev-vdW-DF2": [12.3, 12.4, 12.4], "r²SCAN+rVV10": [12.3, 12.3, 12.4], "optB88-vdW": [12.3, 12.3, 12.4], "RPBE": [12.4, 12.5, 12.5], "range": [0.1, 0.2, 0.1], "range_without_RPBE": [0.0, 0.1, 0.0]}}, "backward": {"rev-vdW-DF2_zero_point_change_to_the_top_eV": -0.06, "rev-vdW-DF2_prefactor_over_the_top_at_300_°C_per_s": "1.9e+11", "log10_rate_constant_per_s": {"rev-vdW-DF2": [7.3, 8.0, 8.5], "r²SCAN+rVV10": [6.2, 7.1, 7.7], "optB88-vdW": [7.0, 7.7, 8.3], "RPBE": [2.0, 3.6, 4.8], "range": [5.3, 4.4, 3.7], "range_without_RPBE": [1.1, 0.9, 0.8]}}}, "in_rev-vdW-DF2": {"apart": {"Ir(cyclo[CCH2CH2CHCHCH2CH2CH])(MeCp)*": "Ir to 5 Ir; C to 1 Ir (×8)", "Ir(MeCp)*": "Ir to 5 Ir", "cyclo[CCH2CH2CHCHCH2CH2CH]*": "C to 2 Ir (×2); C to 1 Ir (×2); H to 1 Ir"}, "along_the_path": {"before": {"eV_against_the_top_on_the_structures_mesh": -0.05, "parting_Ir1–C15_Å": 2.23, "bonded": "Ir to 5 Ir; C to 1 Ir (×8)"}, "top": {"eV_against_the_top_on_the_structures_mesh": 0.0, "parting_Ir1–C15_Å": 2.52, "bonded": "Ir to 5 Ir; C to 1 Ir (×7); C to 2 Ir"}, "after": {"eV_against_the_top_on_the_structures_mesh": -0.4, "parting_Ir1–C15_Å": 3.22, "bonded": "Ir to 5 Ir; C to 1 Ir (×6); C to 2 Ir (×2)"}}, "at_the_top": {"bonds_to_the_slab_Å": {"Ir1–Ir(s)": [2.55, 2.57, 2.59, 2.7, 2.72], "C6–Ir(s)": [2.29], "C7–Ir(s)": [2.19], "C9–Ir(s)": [2.19], "C11–Ir(s)": [2.25], "C15–Ir(s)": [2.05], "C16–Ir(s)": [2.18], "C24–Ir(s)": [2.12], "C26–Ir(s)": [2.18, 2.5]}, "own_bonds_Å": {"C2–C6": 1.5, "C6–C7": 1.44, "C7–C9": 1.49, "C9–C11": 1.44, "Ir1–C13": 2.1, "C6–C13": 1.49, "C11–C13": 1.48, "C15–C16": 1.49, "C16–C18": 1.53, "C18–C21": 1.54, "C21–C24": 1.52, "C24–C26": 1.45, "C26–H27": 1.15, "C26–C28": 1.52, "C15–C31": 1.53, "C28–C31": 1.55}, "bader_charge_e": -0.28, "bader_charges_e": {"Ir1": 0.16, "C2": 0.04, "C6": -0.07, "C7": -0.09, "C9": -0.08, "C11": -0.09, "C13": -0.12, "C15": -0.23, "C16": -0.1, "C18": 0.05, "C21": 0.05, "C24": -0.08, "C26": -0.17, "C28": 0.06, "C31": 0.04}, "work_function_eV": {"clean": 5.53, "with_it": 4.27}, "d_band_centre_of_the_bonded_atoms_when_clean_eV": -2.04, "largest_move_of_a_slab_atom_Å": 0.18, "wavenumbers_cm-1": "150i 87 90 103 120 129 144 150 159 168 187 205 207 225 262 270 317 323 338 343 364 396 416 465 506 526 578 599 632 638 642 746 757 757 786 793 817 818 836 847 865 865 894 898 920 952 961 964 971 984 1003 1013 1034 1042 1082 1107 1130 1131 1176 1182 1191 1196 1206 1245 1255 1277 1288 1290 1300 1315 1324 1331 1357 1376 1378 1381 1407 1418 1421 1432 1444 2453 2824 2876 2899 2906 2909 2911 2931 2935 2971 2978 2980 2981 3007 3012 3076 3090 3111", "structure_Å": "Ir1 0.00 0.00 0.73; C2 -1.00 -2.77 3.10; H3 0.05 -2.96 2.80; H4 -1.02 -2.62 4.19; H5 -1.58 -3.67 2.86; C6 -1.57 -1.56 2.42; C7 -2.95 -1.39 2.05; H8 -3.71 -2.15 2.26; C9 -3.27 0.06 2.04; H10 -4.27 0.44 2.23; C11 -2.07 0.77 2.38; H12 -2.04 1.78 2.79; C13 -0.97 -0.20 2.59; H14 -0.26 -0.03 3.40; C15 2.42 0.16 1.43; C16 3.07 1.40 1.90; H17 2.32 2.20 2.07; C18 4.03 1.32 3.09; H19 4.13 2.33 3.52; H20 3.56 0.71 3.88; C21 5.46 0.82 2.80; H22 6.03 1.65 2.35; H23 5.96 0.62 3.78; C24 5.70 -0.38 1.92; H25 6.77 -0.52 1.69; C26 4.92 -1.60 1.92; H27 5.57 -2.54 1.91; C28 3.69 -1.77 2.79; H29 3.92 -1.37 3.79; H30 3.48 -2.84 2.92; C31 2.38 -1.13 2.25; H32 1.73 -0.95 3.12; H33 1.87 -1.90 1.63; Ir(s) -0.21 1.36 -1.41; Ir(s) 0.34 -1.41 -1.39; Ir(s) 2.19 0.36 -0.60; Ir(s) -2.49 0.90 0.17; Ir(s) -1.92 -1.85 0.17; Ir(s) 4.00 2.18 0.09; Ir(s) 4.67 -0.48 0.07; Ir(s) 5.18 -3.22 0.03"}}, "notes": ["Whatever has over nine atoms other than H is in a wider cell than the rest. Each energy is taken against its own cell's clean slab."], "doubts": ["Some of these results are doubtful; see the notes after them."], "notes_on_the_results": {"doubts": ["Ir(cyclo[CCH2CH2CHCHCH2CH2CH])(MeCp)* has a ring that lies on the slab, and holds its Ir by only one carbon, so it's well on the way to splitting."]}, "run_times": ["a search for a fragment's poses with the learned potential PET-MAD (153 atoms): 1,837 s on 16 vCPUs (Intel Xeon).", "a search for a step's saddles with the learned potential PET-MAD (153 atoms): 6,076 s on 16 vCPUs (Intel Xeon).", "rev-vdW-DF2 search for a saddle and its ends in our DFT code, with the learned potential PET-MAD choosing the steps (153 atoms): 1,321 s on 16 vCPUs (Intel Xeon).", "rev-vdW-DF2 relaxation of a slab in our DFT code (120 atoms): 117 s on 16 vCPUs (AMD EPYC).", "rev-vdW-DF2 single point on a slab in our DFT code, with a search for lower electronic states, 3 runs (120 to 153 atoms): 74 to 1,659 s each on 16 vCPUs (AMD EPYC, Intel Xeon).", "r²SCAN+rVV10 single point on a slab in our DFT code, with a search for lower electronic states, 2 runs (120 to 153 atoms): 294 to 578 s each on 16 vCPUs (AMD EPYC, Intel Xeon).", "optB88-vdW single point on a slab in our DFT code, with a search for lower electronic states, 2 runs (120 to 153 atoms): 106 to 140 s each on 16 vCPUs (AMD EPYC, Intel Xeon).", "RPBE single point on a slab in our DFT code, with a search for lower electronic states, 2 runs (120 to 153 atoms): 81 to 96 s each on 16 vCPUs (AMD EPYC, Intel Xeon).", "searches for saddles and their ends with a learned potential, and not DFT (153 atoms): 32 s on one shared H100.", "rev-vdW-DF2 force constants of an adsorbate by finite differences in our DFT code, 6 runs (153 atoms): 1,149 to 2,349 s each on 16 vCPUs (AMD EPYC, Intel Xeon)."]}